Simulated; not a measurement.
{"formula": "Y2MgTe4", "space_group": "Fd-3m", "property": "orbital make-up of the electronic states", "method": {"name": "r²SCAN+rVV10, with Löwdin's projections of the states", "program": "our DFT code", "known_error": "In our tests on 61 crystals, our DFT code and VASP agreed within 0.05 eV on a centre and 1 point on a share nine times in ten, but another choice of orbitals often changes a share by 10 to 60% of itself, and typically moves a centre by 0.1 eV, or by 0.3 for an early metal's d and 0.7 for a metal's p."}, "notes": ["Our DFT code projects the states on free atoms' orbitals, made orthogonal by Löwdin's method, and our own script averages over energy, so counts and shares are approximate.", "A shell's centre is the mean energy of the middle 80% of its filled states, over all its element's atoms, and its marks are the means around their 10% and 90% points. Its count includes its share of the bonds, so a formally empty shell has one too.", "Energies are from the valence-band top, and states are counted down to −17 eV. A shell may have gaps between its marks, so its centre is a mean and needn't be a level. Weight in a distant band can pull a mark far out, and the centre too.", "The shares of the highest filled and the lowest empty state are means over any states that are degenerate with them. Those within 0.3 eV can differ, since a flatter band nearby can outweigh that state.", "The rest of the states lies in shells that aren't named, such as most elements' outer s, or in no orbital, as between the atoms. Most metals' empty p shells aren't projected on, so their neighbours' counts and shares take in part of that weight.", "The d shell of Y is wide enough to take in part of the neighbours' states, so its weight in the filled states can be too high.", "These states are calculated without spin–orbit coupling, which would split Te 5p.", "The remaining notes are on the crystal's structure and ground state.", "Without spin–orbit coupling, a narrow gap in r²SCAN+rVV10 of a compound of Sb, Te, Hg or Tl can be too wide as well as too narrow.", "With spin–orbit coupling a gap in r²SCAN+rVV10 is usually too narrow, so it needn't be nearer the real one than the gap without."], "values": {"filled_shells": {"Y 4d": {"electrons_per_atom": 1.8, "centre_eV": null, "lower_mark_eV": null, "upper_mark_eV": -1.1}, "Te 5s": {"electrons_per_atom": 1.7, "centre_eV": -10.29, "lower_mark_eV": -10.7, "upper_mark_eV": -9.9}, "Te 5p": {"electrons_per_atom": 4.8, "centre_eV": -1.85, "lower_mark_eV": -3.2, "upper_mark_eV": -0.7}}, "shares_within_0.3_eV_of_the_valence_band_top_percent": {"Te 5p": 94, "Y 4d": 4, "the rest": 2}, "shares_within_0.3_eV_of_the_conduction_band_bottom_percent": {"Y 4d": 69, "Te 5p": 5, "Te 5s": 1, "the rest": 25}, "shares_of_the_highest_filled_state_percent": {"Te 5p": 99, "the rest": 1}, "shares_of_the_lowest_empty_state_percent": {"Y 4d": 69, "Te 5s": 2, "Te 5p": 1, "the rest": 28}}, "structure": {"origin_choice": 2, "cell": {"a": 12.484}, "sites": [["Y", "16c", 0, 0, 0], ["Mg", "8b", 0.375, 0.375, 0.375], ["Te", "32e", 0.246, 0.246, 0.246]], "relaxed_in": "r²SCAN+rVV10", "starting_structure": "a calculated one, made by putting other elements into a structure from the Materials Project or the Crystallography Open Database and relaxing it with the learned potential PET-OMat"}, "ground_state": {"method": "r²SCAN+rVV10", "program": "our DFT code", "energy_above_hull_meV_per_atom": 12, "magnetic_order": "none"}, "notes_on_the_results": {"notes": ["Part of Y 4d lies far down, among the s bands, which pull its lower mark down to −8.9 eV, and can pull its centre too, which comes out at −2.50 eV, so neither is given as a value."]}, "run_times": {"this_property": ["Our DFT code, r²SCAN+rVV10 single point with density of states (14 atoms, 4×4×4 k-mesh, 8×8×8 k-mesh for the density of states): 19 s on 16 vCPUs (AMD EPYC)."]}}